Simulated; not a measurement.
{"formula": "Y2Fe14Ga3C2", "space_group": "C2/m", "property": "magnetic ground state among collinear orders", "method": {"name": "r²SCAN", "program": "dft", "known_error": "On metals of V to Ni other than oxides and halides in our tests, it told rightly whether a magnet has a net moment or is an antiferromagnet in 82 of 96, made strong magnets' net moments 14% too large on average, and gave moments to 13 of 22 that have no magnetic order. Its competing phases and elements may have used any of our builds. Put on one zero, their energies agreed within 0.13 meV per atom in nine of ten, but about one magnetic run in fifty ended in another state."}, "notes": ["The moments are spins alone, and a site's is that within a sphere whose radius is about 0.4 of its atom's shortest bond.", "A label such as Fe1 counts that element's sites, in the structure's order.", "Moments that are too large can reverse the polarisation's sign, as they do in iron.", "r²SCAN puts the magnetic metals Cr, Fe and Co too low in energy beside many of their compounds, so one that has been made can seem unstable, most of all where that element is among its competing phases.", "In our tests r²SCAN made most magnetic metals' net moments too large, a few by over half. A weak moment can be several times too large, and even a large one may not be real."], "caution": "Some of these results are doubtful; see the notes after them.", "values": {"magnetic_order": "ferromagnetic", "kind_of_order_is_decided_in_this_method": true, "net_moment_μB_per_formula_unit": 34.02, "magnetisation_T": 1.44, "site_moments_μB": {"Y": -0.11, "Fe1": 2.85, "Fe2": 2.85, "Fe3": 2.82, "Fe4": 2.4, "Fe5": 2.27, "Ga1": -0.11, "Ga2": -0.11, "C": -0.14}, "spin_polarisation_at_fermi_level_percent": -3, "list_of_orders": [{"order": "parallel spins", "energy_meV_per_magnetic_atom": 0}, {"order": "spins opposed in none of the Fe2–Fe2 pairs at 2.33 Å, none of the Fe3–Fe4 pairs at 2.55 Å, none of the Fe4–Fe4 pairs at 2.56 Å, all of the Fe3–Fe5 pairs at 2.59 Å and none of the Fe4–Fe5 pairs at 2.60 Å", "energy_meV_per_magnetic_atom": 61}, {"order": "spins opposed in none of the Fe2–Fe2 pairs at 2.33 Å, all of the Fe3–Fe4 pairs at 2.55 Å, none of the Fe4–Fe4 pairs at 2.56 Å, none of the Fe3–Fe5 pairs at 2.59 Å and none of the Fe4–Fe5 pairs at 2.60 Å", "energy_meV_per_magnetic_atom": 86}, {"order": "spins opposed in all of the Fe2–Fe2 pairs at 2.33 Å, none of the Fe3–Fe4 pairs at 2.55 Å, all of the Fe4–Fe4 pairs at 2.56 Å, all of the Fe3–Fe5 pairs at 2.59 Å and all of the Fe4–Fe5 pairs at 2.60 Å", "energy_meV_per_magnetic_atom": 199}]}, "structure": {"cell": {"a": 9.807, "b": 8.64, "c": 6.598, "beta": 98.79}, "sites": [["Y", "4i", 0.3488, 0, 0.656], ["Fe", "4g", 0, 0.2892, 0], ["Fe", "4i", 0.0919, 0, 0.9072], ["Fe", "4i", 0.3434, 0, 0.15], ["Fe", "8j", 0.0967, 0.2486, 0.6542], ["Fe", "8j", 0.142, 0.1426, 0.2835], ["Ga", "2c", 0, 0, 0.5], ["Ga", "4e", 0.25, 0.25, 0], ["C", "4f", 0.25, 0.25, 0.5]], "relaxed_in": "r²SCAN", "starting_structure": "a calculated one from the Materials Project"}, "ground_state": {"method": "r²SCAN", "program": "dft", "energy_above_hull_meV_per_atom": 88}, "notes_on_the_results": {"notes": ["By their coarse meshes of k-points, the list's energies can be several meV off.", "The polarisation is averaged over about 0.1 eV, and is negative since it favours the minority spin.", "This is the lowest state found from 48 collinear starts. The list's distances and energies, per Fe, are from rougher runs with fewer k-points, on the structure relaxed from parallel spins. With the two compared states relaxed and with the full k-points, the best other state lies 47 meV per Fe higher. The list leaves out further states, from +102 up."]}}